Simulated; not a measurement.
{"formula": "TiMnSn", "space_group": "P6_3/mmc", "property": "optical response and colour of a metal", "method": {"name": "r²SCAN", "program": "dft", "known_error": "In our tests on 21 metals, its reflectance near 633 nm missed the measured one by 4 percentage points in the median, but by 19 to 28 in copper, TiN and AuAl₂, and in an earlier test by 38 in VN."}, "notes": ["The spectrum is that of independent particles, without local fields or spin–orbit coupling. The free electrons' damping isn't calculated, but taken as 0.1 eV. The transitions between bands are smeared by 0.1 eV, and their lifetimes, which would smooth peaks and dips, are left out.", "A reflectance is a flat surface's at normal incidence, and the colour is that of its mirror reflection in daylight. They and ε are means over polarisations. The film is free-standing and has that mean ε, and the sunlight is AM1.5G. The sphere is far smaller than the wavelength, and a value for a range is a mean over photon energy. The dip is the lowest clear local minimum from 390 to 750 nm, and its place is only rough.", "These are the figures of the magnetic order that is given, and can change much with that order. The plasma energy and colour can be far off if the moments are false.", "The lowest plasmon is taken as the first energy at which ε₁ rises through zero with an ε₂ under 2, or under 5 if that zero is sharp. The strongest peak of energy loss can lie far higher. Over 8 eV ε₁ often grazes zero, so the plasmon can be many eV wide, and another zero could have counted. Its energy hasn't been tested against measurement.", "The remaining notes are on the crystal's structure and ground state.", "r²SCAN can give a metal moments that are too large, or that the real one lacks, and can choose the wrong order.", "r²SCAN's large moments on Mn made several metals' volumes over 5% too large in our tests."], "values": {"unscreened_plasma_energy_of_free_electrons_eV": 4.25, "least_unscreened_plasma_energy_over_polarisations_eV": 3.39, "polarisation_of_plasmon_and_onset": "along c", "lowest_plasmon_eV": 16.05, "interband_onset_eV": null, "reflectance_percent": {"450 nm": 45, "550 nm": 49, "633 nm": 48, "650 nm": 48}, "permittivity_at_633_nm": {"ε1": 4.6, "ε2": 17}, "dip_in_reflectance": {"wavelength_nm": 410, "reflectance_percent": 42}, "interband_ε2": {"0.5 eV": 15, "0.75 eV": 17, "1 eV": 27, "1.25 eV": 21, "1.5 eV": 21, "2 eV": 17, "3 eV": 12, "5 eV": 8.1}, "colour_CIELAB": {"L*": 75, "a*": -2, "b*": 4, "C*": 5}, "sunlight_absorbed_by_an_opaque_piece_percent": 48, "daylight_through_a_10_nm_film_percent": 26, "width_of_hyperbolic_range_eV": 0.0, "absorption_of_a_small_sphere_in_water_um2_per_um3": {"400 to 700 nm": 15, "700 to 1350 nm": 5.7}, "mean_interband_ε2_from_800_to_2500_nm": 21}, "structure": {"cell": {"a": 4.603, "c": 5.764}, "sites": [["Ti", "2a", 0, 0, 0], ["Mn", "2c", "1/3", "2/3", 0.25], ["Sn", "2d", "1/3", "2/3", 0.75]], "relaxed_in": "r²SCAN", "starting_structure": "a calculated one from the Alexandria database"}, "ground_state": {"method": "r²SCAN", "program": "dft", "energy_above_hull_meV_per_atom": 0, "magnetic_order": "ferrimagnetic"}, "notes_on_the_results": {"notes": ["The free electrons' plasma energy is 4.25 eV (3.4 across c and 5.6 along c). The plasmon is given for light polarised along c, where the crystal conducts best. That polarisation's ε₁ first rises through zero at 1.97 eV, but with an ε₂ of 13 that is too damped to count as a plasmon. The lowest zero that is sharp, or has little loss, is the plasmon at 16.05 eV.", "Up to 8 eV, the mean ε₂ of the transitions between bands has local peaks of 27 at 1.0 eV and 9.4 at 6.3 eV. For light polarised along c, the ε₂ of the transitions between bands is already over 1 at 0.3 eV, the lowest energy that is looked at, so no onset is given. A clear window, in which it stays under 1 just above the plasmon, is looked for only where the plasmon lies under 5 eV.", "At 633 nm, by axis, ε is 7.0 + 19i across c and −0.17 + 13i along c.", "The absorption of a small sphere of it in water has no strong, clear peak between 0.5 and 5 eV, but rises to 61 μm² per μm³ by 5 eV. The sphere's plasmon needs ε₁ near −3.5 and a small ε₂.", "From 0.62 eV to 1.97 eV, ε₁ is negative for one polarisation and positive for another, and that is the widest of several such stretches. But to count as hyperbolic it has to be larger in size than ε₂ in both, and no such range is 0.05 eV wide. Within that stretch it comes nearest at 0.80 eV, where ε is 15 + 22i across c and −24 + 24i along c.", "The remaining notes are on the crystal's structure and ground state.", "The crystal's relaxation began in space group Pnma with 12 atoms in the primitive cell, and ended within 0.03 Å of the higher symmetry of space group P6_3/mmc."]}, "run_times": {"this_property": ["r²SCAN single point with independent-particle optics (6 atoms, 1,008 k-points, 504-point k-mesh for the optics, 97 bands, k·p interpolation between the k-points, spin-polarised): 37 s on 16 vCPUs (AMD EPYC)."]}}